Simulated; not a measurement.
{"formula": "ZnTa2N4", "space_group": "Fd-3m", "property": "surface energy and band edges", "of": {"face": "(1 0 0)", "terminations": ["2 N, with 2 Ta at 0.09 Å beneath it as cut", "Zn, with 2 N at 1.00 Å beneath it as cut"]}, "method": {"name": "r²SCAN on a slab", "program": "dft"}, "notes": ["The cut breaks 10.5 Ta–N (2.09 Å) and 5.3 Zn–N (2.05 Å) bonds per nm², for the two new faces together.", "The slab's two sides differ, so its energy and stress are their means, and any pair of numbers is in the order of the terminations.", "The slab is bare and stoichiometric. A learned potential (PET-OMat) chose its cut.", "The values leave out spin–orbit coupling."], "caution": "Some of these results are doubtful; see the notes after them.", "structure": {"origin_choice": 2, "cell": {"a": 8.728}, "sites": [["Zn", "8a", 0.125, 0.125, 0.125], ["Ta", "16d", 0.5, 0.5, 0.5], ["N", "32e", 0.2609, 0.2609, 0.2609]], "relaxed_in": "r²SCAN", "starting_structure": "a calculated one from the Alexandria database", "slab": {"atoms": 70, "thickness_A": 21.8, "surface_cell": {"a": 6.17, "b": 6.17, "gamma": 90.0}}}, "values": {"mean_surface_energy_J_per_m2": null, "ionisation_energy_eV": null, "electron_affinity_eV": null}, "ground_state": {"method": "r²SCAN", "program": "dft", "energy_above_hull_meV_per_atom": 30, "magnetic_order": "none"}, "notes_on_the_results": {"notes": ["As cut, the slab seems to have an electric field inside, from a polar cut or from charge that passes between its sides, and it wasn't relaxed. Another termination of this face needn't have one. Such a field tilts a slab's levels, and makes its energy depend on its thickness. So its figures are unreliable, and none is given as a value.", "The remaining notes are on the crystal's structure and ground state.", "At its size, the gap in r²SCAN is typically 20 to 40% too narrow, by our tests, and can be under half the real one."], "on_the_method": {"known_error": "None applies, since it gives no value."}}, "run_times": {"this_property": ["The learned potential PET-OMat, first guess at the structure, which DFT may not use (14 atoms): 11 s on 4 vCPUs (AMD EPYC).", "The learned potential PET-OMat, screening and relaxations of candidate slabs, 3 runs (at most 128 atoms): from 2.6 min (1 face) to 10 min (8 faces) on 16 vCPUs, summing to 17 min.", "r²SCAN single point, 12 runs (cell with vacuum): from 20 s (84 atoms, 4 k-points) to 93 s (70 atoms, 81 k-points) on 16 vCPUs (AMD EPYC), summing to 9.3 min.", "r²SCAN single point, 7 runs: from 15 s (14 atoms, 200 k-points) to 77 s (14 atoms, 1,215 k-points) on 4 vCPUs (AMD EPYC), summing to 4.9 min.", "r²SCAN relaxation in a fixed cell, 8 runs (cell with vacuum): from 35 s (56 atoms, 12 k-points, 7 steps) to 1.9 min (140 atoms, 9 k-points, 10 steps) on 16 vCPUs (AMD EPYC), summing to 8.2 min.", "r²SCAN single point with band energies, 4 runs (cell with vacuum): from 78 s (112 atoms, 15 k-points, bands at 14 k-points) to 3.2 min (140 atoms, 16 k-points, bands at 16 k-points) on 16 vCPUs (AMD EPYC), summing to 7.2 min.", "r²SCAN single point with band energies (14 atoms, 5×5×5 k-mesh, bands at 1 k-point): 5 s on 4 vCPUs (AMD EPYC).", "HSE06 single point, 5 runs: from 16 s (14 atoms, 5×5×5 k-mesh) to 3.4 min (84 atoms, 6 k-points, cell with vacuum) on 16 vCPUs (AMD EPYC), summing to 9.5 min.", "Together these used 14 vCPU-hours.", "These runs were for 5 cuts of its faces together."]}}